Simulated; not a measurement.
{"formula": "Cm(CO3)F", "space_group": "P-62m", "property": "relaxed structure and formation energy", "method": {"name": "r²SCAN", "program": "dft", "known_error": "On compounds of Pa to Cm in our tests, with or without rVV10, it missed over 50 measured formation enthalpies by 0.07 to 0.08 eV per atom and 147 volumes by 2.2% on average."}, "notes": ["DFT took every step of the relaxation. No distortion of lower symmetry was looked for, except any that an order of spins or orbitals brings, so the crystal may be unstable against one.", "The values with spin–orbit coupling rest on a further run, with no atom moved and the spins started along c. All the others leave it out. With Pa to Cm we haven't tested the coupling's effect on the formation energy against measurement, and it can differ much between functionals and between programs.", "The hull is built from a list of measured and predicted phases of these elements, in the same method. Most of those were relaxed by a learned potential and then loosely by DFT, which in a few left the potential's cell as it was.", "In our tests the cohesive energies of Th to Cm missed by up to 1 eV per atom.", "The density takes Cm's mass number as 247.", "A label such as O1 counts that element's sites, in the structure's order.", "Our list of phases has no other structure of this formula, so none was compared.", "Nearly all the compounds of Cm from which the hull is built are copies of like elements' compounds, so a missing competing phase is likelier than usual.", "Curium has no stable isotope, so this crystal is radioactive.", "Its gap is called direct or indirect in the zone of the magnetic cell, which is twice as large as the crystal's primitive cell and folds its bands.", "The gap in r²SCAN is typically 20 to 30% too narrow, by our tests.", "With spin–orbit coupling a gap in r²SCAN is usually too narrow, so it needn't be nearer the real one than the gap without.", "r²SCAN can choose the wrong magnetic order, or give one to a crystal that really has none."], "caution": "Some of these results are doubtful; see the notes after them.", "values": {"formation_energy_eV_per_atom": -2.773, "energy_above_hull_meV_per_atom": 0, "cohesive_energy_eV_per_atom": 6.24, "band_gap_eV": 4.26, "gap_is_direct": false, "least_direct_gap_eV": 4.27, "density_g_per_cm3": 7.68, "volume_Å3_per_atom": 11.75, "magnetic_order": "antiferromagnetic", "kind_of_order_is_decided_in_this_method": true, "net_moment_μB_per_formula_unit": 0.0, "formation_energy_with_spin_orbit_eV_per_atom": -2.753, "band_gap_with_spin_orbit_eV": 3.62, "dimensions_of_bonding": 3, "is_polar": false, "nearest_neighbours_Å": {"C–O": 1.28, "Cm–F": 2.31}, "neighbours": {"Cm": "3 F (1 at 2.31 and 2 at 2.40 Å) and 8 O (2 at 2.52, 4 at 2.60 and 2 at 2.90 Å)", "C": "3 O (2 at 1.28 and 1 at 1.29 Å)", "O1": "1 C at 1.29 Å and 2 Cm at 2.52 Å", "O2": "1 C at 1.28 Å and 3 Cm (2 at 2.60 and 1 at 2.90 Å)", "F1": "3 Cm at 2.31 Å", "F2": "3 Cm at 2.40 Å"}, "shortest_distances_of_other_pairs_Å": {"Cm–C": 3.13, "Cm–Cm": 4.0}, "lowest_mixture_of_other_formulas": [{"formula": "Cm2O2(CO3)", "space_group": "Cmcm", "share_of_atoms": 0.444, "formation_energy_eV_per_atom": -2.863, "structure_is_by_analogy": true}, {"formula": "CO2", "space_group": "Pa-3", "share_of_atoms": 0.333, "formation_energy_eV_per_atom": -1.365, "structure_is_from": "the Materials Project"}, {"formula": "CmF3", "space_group": "Pnma", "share_of_atoms": 0.222, "formation_energy_eV_per_atom": -4.27, "structure_is_by_analogy": true}], "energy_above_that_mixture_meV_per_atom": -97}, "structure": {"cell": {"a": 7.102, "c": 4.84}, "sites": [["Cm", "3f", 0.3249, 0, 0], ["C", "3g", 0.6045, 0, 0.5], ["O", "3g", 0.4225, 0, 0.5], ["O", "6i", 0.6901, 0, 0.268], ["F", "1a", 0, 0, 0], ["F", "2c", "1/3", "2/3", 0]], "relaxed_in": "r²SCAN", "before_relaxation": {"source": "a guess, made by putting other elements into another crystal's structure, with its cell estimated from like compounds, by learned potentials and a fit to DFT's volumes", "space_group": "P-62m", "cell": {"a": 7.077, "c": 4.837}, "sites": [["Cm", "3f", 0.3239, 0, 0], ["C", "3g", 0.6046, 0, 0.5], ["O", "3g", 0.421, 0, 0.5], ["O", "6i", 0.6909, 0, 0.2661], ["F", "1a", 0, 0, 0], ["F", "2c", "1/3", "2/3", 0]]}}, "notes_on_the_results": {"notes": ["The lowest orders that were compared lie within 1 meV per magnetic atom of each other, so in this method the crystal would order only below about 10 K, if at all, unless other pairs of spins couple more strongly.", "Through its 8 O and 3 F, Cm shares faces with 6 Cm, edges with 2 C, and corners with 2 Cm and 4 C. Through its 3 O, C shares edges with 2 Cm, and corners with 4 Cm.", "The formation energy is relative to antiferromagnetic distorted double hcp Cm, graphite, O₂ molecules and F₂ molecules.", "The relaxed crystal is itself among the listed phases, one built by analogy with a form of LaCO₃F.", "Its band edges weren't searched for again with spin–orbit coupling, so its gap with that may be too wide."]}, "run_times": {"relaxation_and_ground_state": ["r²SCAN single point, 6 runs (18 atoms, spin-polarised): from 61 s (96 k-points, light settings) to 3.0 min (216 k-points) on 4 vCPUs (Intel Xeon), summing to 9.3 min.", "r²SCAN single point, 9 runs (spin-polarised): from 19 s (36 atoms, 48 k-points, light settings) to 1.9 min (36 atoms, 108 k-points) on 16 vCPUs (Intel Xeon), summing to 7.5 min.", "r²SCAN relaxation (18 atoms, 80 k-points, spin-polarised, 6 steps): 70 s on 16 vCPUs (Intel Xeon).", "r²SCAN single point with band energies, 3 runs (36 atoms, spin-polarised): from 67 s (18 k-points, bands at 9 k-points) to 3.0 min (108 k-points, bands at 34 k-points) on 16 vCPUs (Intel Xeon), summing to 6.3 min.", "r²SCAN+SOC single point with band energies (36 atoms, 18 k-points, bands at 9 k-points): 5.0 min on 16 vCPUs (Intel Xeon).", "Together these used 5.9 vCPU-hours."]}}